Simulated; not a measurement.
{"series": "Loss of NEtMe from M(NEtMe)3 as a radical, in the gas", "what_changes": "the central atom, M", "about": "These values are gathered from the members' own records, and the series may have further members that aren't given here. A pair of members is compared in the methods that have both. The methods disagree on it if two put it in opposite orders, each by more than any stated margin, and it's otherwise too close to tell if one is within that margin. Signs are counted likewise. A percentage is null where the mean size is within the margin. Agreement between methods doesn't show that they're right.", "quantities": [{"quantity": "the reaction's enthalpy at 298 K, in kJ/mol", "methods_and_checks": [{"for": ["Sc(NEtMe)3", "Y(NEtMe)3", "La(NEtMe)3", "Lu(NEtMe)3"], "about": "Single points, in Gaussian bases, on PBE0-D3(BJ) structures, with shared vibrational and spin–orbit terms. CCSD(T) is in a triple-zeta basis, with MP2's correction to quadruple zeta. A member may never have been made. The check that follows covers only the members that are marked as within it. On 30 measured transition metals' bond enthalpies (nearly all to F, Cl or methyl, and none of them to Zr or Hf), ωB97M-V is off by a mean of 18 kJ/mol (4.8%), and passes the marks that were set beforehand."}, {"for": ["B(NEtMe)3", "Al(NEtMe)3", "Ga(NEtMe)3", "In(NEtMe)3", "P(NEtMe)3", "Sb(NEtMe)3", "Bi(NEtMe)3"], "about": "Single points, in Gaussian bases, on PBE0-D3(BJ) structures, with shared vibrational and spin–orbit terms. CCSD(T) is in a triple-zeta basis, with MP2's correction to quadruple zeta. A member may never have been made. The check that follows covers only the members that are marked as within it. On 36 measured main-group bond enthalpies (nearly all to H, halogens or alkyls, and none of them to Ga or In), ωB97M-V is off by a mean of 10 kJ/mol (3.1%), and passes the marks that were set beforehand."}], "members": [{"member": "Sc(NEtMe)3", "ωB97M-V": 367.3, "PBE0-D3(BJ)": 348.3, "r²SCAN-D4": 340.2, "ωB97M(2)": 364.1, "CCSD(T)": 380.5}, {"member": "Y(NEtMe)3", "ωB97M-V": 354.4, "PBE0-D3(BJ)": 332.2, "r²SCAN-D4": 326.5, "ωB97M(2)": 343.8, "CCSD(T)": 352.8}, {"member": "La(NEtMe)3", "ωB97M-V": 340.3, "PBE0-D3(BJ)": 319.1, "r²SCAN-D4": 313.1, "ωB97M(2)": 328.8, "CCSD(T)": 332.9}, {"member": "Lu(NEtMe)3", "ωB97M-V": 355.6, "PBE0-D3(BJ)": 332.2, "r²SCAN-D4": 332.1, "ωB97M(2)": 346.2, "CCSD(T)": 354.3}, {"member": "B(NEtMe)3", "ωB97M-V": 460.7, "PBE0-D3(BJ)": 432.2, "r²SCAN-D4": 413.3, "ωB97M(2)": 459.1, "CCSD(T)": 454.7}, {"member": "Al(NEtMe)3", "ωB97M-V": 393.4, "PBE0-D3(BJ)": 360.2, "r²SCAN-D4": 348.7, "ωB97M(2)": 385.2, "CCSD(T)": 385.4}, {"member": "Ga(NEtMe)3", "ωB97M-V": 306.6, "PBE0-D3(BJ)": 289.5, "r²SCAN-D4": 271.3, "ωB97M(2)": 313.9, "CCSD(T)": 317.5}, {"member": "In(NEtMe)3", "ωB97M-V": 234.5, "PBE0-D3(BJ)": 208.7, "r²SCAN-D4": 184.5, "ωB97M(2)": 238.7, "CCSD(T)": 235.9}, {"member": "P(NEtMe)3", "ωB97M-V": 289.3, "PBE0-D3(BJ)": 270.6, "r²SCAN-D4": 252.3, "ωB97M(2)": 293.8, "CCSD(T)": 290.7}, {"member": "Sb(NEtMe)3", "ωB97M-V": 230.3, "PBE0-D3(BJ)": 218.0, "r²SCAN-D4": 203.9, "ωB97M(2)": 239.1, "CCSD(T)": 237.6}, {"member": "Bi(NEtMe)3", "ωB97M-V": 186.6, "PBE0-D3(BJ)": 179.1, "r²SCAN-D4": 167.6, "ωB97M(2)": 197.6, "CCSD(T)": 198.1}], "agreement": {"margin": 4.0, "all methods": {"on_each_member's_sign": {"agree": 11, "disagree": 0}, "on_each_pair's_order": {"agree": 53, "disagree": 1, "too_close_to_tell": 1}}, "PBE0-D3(BJ) against ωB97M-V": {"on_each_member's_sign": {"agree": 11, "disagree": 0}, "on_each_pair's_order": {"agree": 53, "disagree": 1, "too_close_to_tell": 1}, "mean_difference": -20.8, "mean_absolute_difference_as_percent_of_the_mean_size": 6.5, "mean_absolute_difference_in_changes_between_members_as_percent_of_their_mean_size": 8.9}, "r²SCAN-D4 against ωB97M-V": {"on_each_member's_sign": {"agree": 11, "disagree": 0}, "on_each_pair's_order": {"agree": 53, "disagree": 1, "too_close_to_tell": 1}, "mean_difference": -33.2, "mean_absolute_difference_as_percent_of_the_mean_size": 10.4, "mean_absolute_difference_in_changes_between_members_as_percent_of_their_mean_size": 12.8}, "ωB97M(2) against ωB97M-V": {"on_each_member's_sign": {"agree": 11, "disagree": 0}, "on_each_pair's_order": {"agree": 53, "disagree": 0, "too_close_to_tell": 2}, "mean_difference": -0.791, "mean_absolute_difference_as_percent_of_the_mean_size": 2.3, "mean_absolute_difference_in_changes_between_members_as_percent_of_their_mean_size": 10.5}, "CCSD(T) against ωB97M-V": {"on_each_member's_sign": {"agree": 11, "disagree": 0}, "on_each_pair's_order": {"agree": 53, "disagree": 0, "too_close_to_tell": 2}, "mean_difference": 1.95, "mean_absolute_difference_as_percent_of_the_mean_size": 2.0, "mean_absolute_difference_in_changes_between_members_as_percent_of_their_mean_size": 9.7}}}, {"quantity": "the length of the bond that breaks, in Å", "methods_and_checks": ["Relaxed in PBE0-D3(BJ), in the DFT code. On 33 measured gas-phase bond lengths, PBE0-D3(BJ) is off by a mean of 0.009 Å (0.5%), and passes the marks that were set beforehand."], "members": [{"member": "Sc(NEtMe)3", "PBE0-D3(BJ)": 2.017}, {"member": "Y(NEtMe)3", "PBE0-D3(BJ)": 2.161}, {"member": "La(NEtMe)3", "PBE0-D3(BJ)": 2.285}, {"member": "Lu(NEtMe)3", "PBE0-D3(BJ)": 2.117}, {"member": "B(NEtMe)3", "PBE0-D3(BJ)": 1.437}, {"member": "Al(NEtMe)3", "PBE0-D3(BJ)": 1.78}, {"member": "Ga(NEtMe)3", "PBE0-D3(BJ)": 1.83}, {"member": "In(NEtMe)3", "PBE0-D3(BJ)": 2.035}, {"member": "P(NEtMe)3", "PBE0-D3(BJ)": 1.736}, {"member": "Sb(NEtMe)3", "PBE0-D3(BJ)": 2.042}, {"member": "Bi(NEtMe)3", "PBE0-D3(BJ)": 2.137}]}]}